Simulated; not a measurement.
{"formula": "Ba5SrO6", "space_group": "C2/m", "property": "point defect", "of": {"defect": "Li on Sr's site"}, "method": {"name": "DD-RSH-CAM supercell at one k-point, with the atoms held where r²SCAN left them after a search in PBEsol, and corrected for its size", "program": "VASP 6.6.1, with our DFT code for the band gap and the permittivities, and pydefect 0.10.1 for the correction", "known_error": "Four deep acceptors' levels were 0.4 to 1.2 eV deeper than measured."}, "notes": ["Charges from +1 to −1 were calculated, in a supercell of 48 atoms whose images lie 10.3 Å apart. There, at one mean-value k-point, away from Γ, VASP relaxed ten defect structures with PBEsol, and then, with r²SCAN, the best at each charge that the defect held. A relaxation stops, often at its first step in the second functional, once it is predicted to gain under 4 meV more in the first or 8 meV in the second, and that gain is counted. One that runs out of steps may have up to 50 meV left. The size correction (after Kumagai and Oba) uses a static permittivity of 47 to 50 by axis.", "This Li has no valence electron left to give once the defect's charge is −1, so at +1 the further holes are on the host's atoms. Only the nearest neighbours are listed, so longer bonds may be left out.", "In our tests on nine oxides of Zn, Cd or main-group metals, DD-RSH-CAM's gap was always wider than the measured one, by 0.7 eV on average. So this gap may be too wide, and levels may lie nearer one edge or both than is given.", "The remaining notes are on the crystal's structure and ground state.", "The gap in r²SCAN is typically 20 to 30% too narrow, by our tests."], "caution": "Some of these results are doubtful; see the notes after them.", "structure": {"cell": {"a": 6.717, "b": 11.636, "c": 6.706, "beta": 109.49}, "sites": [["Ba", "2a", 0, 0, 0], ["Ba", "4g", 0, 0.3355, 0], ["Ba", "4h", 0, 0.1672, 0.5], ["Sr", "2d", 0, 0.5, 0.5], ["O", "4i", 0.2611, 0, 0.7452], ["O", "8j", 0.2415, 0.3398, 0.7439]], "relaxed_in": "r²SCAN", "starting_structure": "a calculated one from the Alexandria database"}, "values": {"host_band_gap_eV": 4.78, "stable_charges": null, "transition_levels": [{"charges": "+1/0", "above_valence_band_eV": null, "below_conduction_band_eV": null}, {"charges": "0/-1", "above_valence_band_eV": null, "below_conduction_band_eV": null}]}, "ground_state": {"method": "r²SCAN", "program": "our DFT code", "energy_above_hull_meV_per_atom": 13, "magnetic_order": "none"}, "notes_on_the_results": {"notes": ["VASP then ran DD-RSH-CAM on three of the defect's structures and on the perfect cell, with the atoms held. Those are the states that were stable in r²SCAN or might become so, and the hybrid hasn't tested any other charge. The valence-band top is the perfect cell's highest level, moved by r²SCAN's step from its k-point to the true top, and the gap of 4.8 eV is DD-RSH-CAM's by our DFT code. DD-RSH-CAM's share of exact exchange falls from 100% at short range to 26% at long range, which is the inverse of the crystal's electronic permittivity, and is half way between at 0.4 Å.", "The study in r²SCAN has these doubts. A hole traps itself beside it by 0.39 eV, and in the perfect crystal by 0.25 eV, so the defect hardly binds it, and the energy and levels at a charge of 0 aren't counted. The hybrid ran only on its structures, so a level beside a charge of 0 isn't settled here either.", "As the Fermi level rises through the gap, the defect's charge seems to go from +1 to 0, then −1. (+1/0) isn't settled, and came out 1.19 eV above the valence-band top and 3.59 eV below the conduction-band bottom. (0/−1) isn't settled, and came out 1.48 eV above the valence-band top and 3.29 eV below the conduction-band bottom.", "Counting from the valence-band top, the study from r²SCAN's energies, in HSE06's gap of 3.5 eV, has (+1/0) at 0.28 eV; (0/−1) at 0.39 eV. That puts (+1/0) 3.20 eV and (0/−1) 3.09 eV below HSE06's conduction-band bottom. That study's energy at a charge of 0 isn't plain r²SCAN's, whose self-interaction tends to spread a carrier. The trapped hole's energy is taken from its orbital, as calculated in the same structure without that carrier. Not all of that study's levels are settled.", "At a charge of −1, it has 3 O at 2.13 to 2.20 Å, where Sr had 6 O at 2.65 Å (of which 3 O are now 3.58 to 3.62 Å away), and lies 0.9 Å off the site. At a charge of 0, with one unpaired electron and 89% of the atoms' spin on one O, it has 3 O at 2.12 to 2.20 Å, where Sr had 6 O at 2.65 Å (of which 3 O are now 3.59 to 3.65 Å away), and lies 0.9 Å off the site. At a charge of +1, it has 4 O at 1.92 to 2.67 Å, where Sr had 6 O at 2.65 Å (of which 2 O are now 2.96 to 3.07 Å away), and lies 0.3 Å off the site, and one O atom has moved 1.3 Å towards the defect's site, and two O have formed a bond of 1.54 Å.", "At a charge of +1, DD-RSH-CAM leaves a force of 1.2 eV/Å, net of any in the perfect cell, on an atom, so that state might gain up to some tenths of an eV by relaxing. With self-interaction taken out, the study in r²SCAN traps a hole 0.39 eV from the valence-band top, at a charge of 0. Methods can differ by half an eV or more on such a carrier, even on one structure."]}, "run_times": {"this_property": ["Our DFT code, r²SCAN DFPT permittivity and Born charges with their ground state (12 atoms, 4×4×4 k-mesh, further k-points of its own for the field's response): 17 s on 16 vCPUs (AMD EPYC).", "Our DFT code, RPA@r²SCAN dielectric matrix at one q-point with its ground state (12 atoms, 3 k-points, 1,031 empty bands, 150 eV screening cutoff): 17 s on 16 vCPUs (AMD EPYC).", "Our DFT code, DD-RSH-CAM single point (12 atoms, 36 k-points): 59 s on 16 vCPUs (AMD EPYC).", "Our DFT code, DD-RSH-CAM's screened stand-in single point with band energies (12 atoms, 36 k-points, bands at 1 k-point): 68 s on 16 vCPUs (AMD EPYC).", "Our DFT code, r²SCAN single point (12 atoms, 36 k-points): 8 s on 4 vCPUs (Intel Xeon 6975P-C).", "Our DFT code, HSE06 single point with band energies (12 atoms, 36 k-points, bands at 1 k-point): 40 s on 16 vCPUs (AMD EPYC).", "Our DFT code, r²SCAN single point with band energies (12 atoms, 100 k-points, bands at 4 k-points): 15 s on 4 vCPUs (Intel Xeon Platinum 8124M).", "Our DFT code, r²SCAN DFPT Γ-point phonons, permittivity and Born charges with their ground state (12 atoms, 4×4×4 k-mesh, further k-points of its own for the field's response): 95 s on 4 vCPUs (Intel Xeon 6975P-C).", "pydefect, finite-size charge corrections, 16 runs: 2 to 3 s each on 4 vCPUs (AMD EPYC), summing to 33 s.", "Its runs, timed or not, include those on the perfect crystal, and the semilocal search for the defect's structures."]}}